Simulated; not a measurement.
{"formula": "LaSe2", "space_group": "I4/mmm", "property": "band gap", "method": {"name": "HSE06, without phonons or spin–orbit coupling", "program": "dft", "known_error": "In our tests HSE06 closed several narrow gaps, of up to 0.3 eV, and an optical one of 0.75 eV. A zero can also be false where the real crystal has a lower symmetry."}, "notes": ["The calculation keeps the crystal's symmetry, so it could miss a gap that needs orbitals or charges to order, or atoms to pair."], "caution": "The crystal's structure or ground state is in some doubt; see the notes after the results.", "values": {"band_gap_eV": 0.0}, "measured": ["Measured on LaSe2 (P21/c): band gap 1.06 eV (film, optical transmission)."], "structure": {"cell": {"a": 4.213, "c": 17.266}, "sites": [["La", "4e", 0, 0, 0.1375], ["Se", "4c", 0, 0.5, 0], ["Se", "4e", 0, 0, 0.3162]], "relaxed_in": "r²SCAN+rVV10", "starting_structure": "a calculated one from the Alexandria database"}, "ground_state": {"method": "r²SCAN+rVV10", "program": "dft", "energy_above_hull_meV_per_atom": 53, "band_gap_eV": 0.0, "magnetic_order": "none"}, "notes_on_the_results": {"notes": ["The remaining notes are on the crystal's structure and ground state.", "The crystal lies 53 meV per atom above another structure of this formula, one from the Materials Project in space group P2_1/c."]}, "run_times": {"this_property": ["HSE06 single point with band energies (6 atoms, 147 k-points, bands at 7 k-points): 44 s on 16 vCPUs (Intel Xeon)."]}}